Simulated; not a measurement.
{"formula": "YAu2Si", "space_group": "Pnma", "property": "optical response and colour of a metal", "method": {"name": "r²SCAN", "program": "dft", "known_error": "In our tests on 21 metals, its reflectance near 633 nm missed the measured one by 4 percentage points in the median, but by 19 to 28 in copper, TiN and AuAl₂, and in an earlier test by 38 in VN."}, "notes": ["The spectrum is that of independent particles, without local fields or spin–orbit coupling. The free electrons' damping isn't calculated, but taken as 0.1 eV. The transitions between bands are smeared by 0.1 eV, and their lifetimes, which would smooth peaks and dips, are left out.", "A reflectance is a flat surface's at normal incidence, and the colour is that of its mirror reflection in daylight. They and ε are means over polarisations. The film is free-standing and has that mean ε, and the sunlight is AM1.5G. The sphere is far smaller than the wavelength, and a value for a range is a mean over photon energy.", "r²SCAN puts the filled d bands of Au too high, so any transitions from them begin too low, in a true metal by some tenths of an eV.", "The lowest plasmon is taken as the first energy at which ε₁ rises through zero with an ε₂ under 2, or under 5 if that zero is sharp. The strongest peak of energy loss can lie far higher. Over 8 eV ε₁ often grazes zero, so the plasmon can be many eV wide, and another zero could have counted. Its energy hasn't been tested against measurement."], "caution": "The crystal's structure or ground state is in some doubt; see the notes after the results.", "structure": {"cell": {"a": 6.782, "b": 4.393, "c": 10.214}, "sites": [["Y", "4c", 0.2352, 0.25, 0.1616], ["Au", "4c", 0.3041, 0.25, 0.4561], ["Au", "4c", 0.4585, 0.25, 0.877], ["Si", "4c", 0.0807, 0.25, 0.855]], "relaxed_in": "r²SCAN", "starting_structure": "a guess, made by putting other elements into another crystal's structure, and relaxing or resizing it with learned potentials"}, "values": {"unscreened_plasma_energy_of_free_electrons_eV": 3.65, "least_unscreened_plasma_energy_over_polarisations_eV": 3.09, "polarisation_of_plasmon_and_onset": "along b", "lowest_plasmon_eV": 13.39, "interband_onset_eV": null, "reflectance_percent": {"450 nm": 53, "550 nm": 52, "633 nm": 51, "650 nm": 51}, "permittivity_at_633_nm": {"ε1": 6.0, "ε2": 21}, "interband_ε2": {"0.5 eV": 26, "0.75 eV": 21, "1 eV": 19, "1.25 eV": 23, "1.5 eV": 23, "2 eV": 21, "3 eV": 15, "5 eV": 7.5}, "colour_CIELAB": {"L*": 77, "a*": -1, "b*": -1, "C*": 1}, "sunlight_absorbed_by_an_opaque_piece_percent": 47, "daylight_through_a_10_nm_film_percent": 21, "width_of_hyperbolic_range_eV": 0.0, "absorption_of_a_small_sphere_in_water_um2_per_um3": {"400 to 700 nm": 13, "700 to 1350 nm": 4.8}, "mean_interband_ε2_from_800_to_2500_nm": 22}, "ground_state": {"method": "r²SCAN", "program": "dft", "energy_above_hull_meV_per_atom": 0, "magnetic_order": "none"}, "notes_on_the_results": {"notes": ["The free electrons' plasma energy is 3.65 eV (3.1 along a, 4.5 along b and 3.1 along c). The plasmon is given for light polarised along b, where the crystal conducts best. That polarisation's ε₁ first rises through zero at 0.93 eV, but with an ε₂ of 16 that is too damped to count as a plasmon. The lowest zero that is sharp, or has little loss, is the plasmon at 13.39 eV.", "Up to 8 eV, the mean ε₂ of the transitions between bands has a local peak of 24 at 1.5 eV. For light polarised along b, the ε₂ of the transitions between bands is already over 1 at 0.3 eV, the lowest energy that is looked at, so no onset is given. A clear window, in which it stays under 1 just above the plasmon, is looked for only where the plasmon lies under 5 eV.", "At 633 nm, depending on the polarisation, it reflects 50% along a, 52% along b and 51% along c, a contrast of 3 points by the unrounded values.", "The absorption of a small sphere of it in water has no strong, clear peak between 0.5 and 5 eV, but rises to 65 μm² per μm³ by 5 eV. The sphere's plasmon needs ε₁ near −3.5 and a small ε₂.", "From 2.45 eV to 4.01 eV, ε₁ is negative for one polarisation and positive for another, and that is the widest of several such stretches. But to count as hyperbolic it has to be larger in size than ε₂ in both, and no such range is 0.05 eV wide. Within that stretch it comes nearest at 3.24 eV, where ε is −3.0 + 14i along a, 2.5 + 12i along b and −2.7 + 11i along c.", "The remaining notes are on the crystal's structure and ground state.", "Learned potentials relaxed some other structures of this formula and put them higher, and DFT didn't calculate them, so one may still be lower."]}, "run_times": {"this_property": ["r²SCAN single point with independent-particle optics (16 atoms, 210 k-points, 105-point k-mesh for the optics, 216 bands, k·p interpolation between the k-points): 69 s on 16 vCPUs (Intel Xeon)."]}}